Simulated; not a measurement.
{"formula": "La6RuRh", "space_group": "R-3", "property": "plasma frequency and Fermi velocity", "method": {"name": "r²SCAN", "program": "The DFT code and BoltzTraP2 26.3.1", "known_error": "In our tests on 28 metals, its plasma frequencies missed the measured ones by 13% in the median and were mostly too high, most of all in the magnets Fe and FeSn, at 1.7 and 2.6 times the measured."}, "notes": ["BoltzTraP2 interpolated the bands from 2940 irreducible k-points. The sums over the Fermi surface are at 300 K, without spin–orbit coupling. The plasma frequency is Drude's, unscreened. All electrons are taken to have one mean free path λ, which isn't calculated. Correlations that make electrons heavier are left out."], "structure": {"cell": {"a": 6.946, "c": 20.124}, "sites": [["La", "18f", 0.0039, 0.336, 0.5843], ["Ru", "3a", 0, 0, 0], ["Rh", "3b", 0, 0, 0.5]], "relaxed_in": "r²SCAN", "starting_structure": "a calculated one from the Alexandria database"}, "values": {"plasma_frequency_eV": 2.34, "rms_fermi_velocity_1e5_m_per_s": 2.83, "resistivity_times_mean_free_path_1e-16_ohm_m2": 27.4, "lowest_plasma_frequency_eV": 2.26, "highest_plasma_frequency_eV": 2.48, "resistivity_times_mean_free_path_along_best_axis_1e-16_ohm_m2": 24.3, "resistivity_times_mean_free_path_along_worst_axis_1e-16_ohm_m2": 29.3}, "ground_state": {"method": "r²SCAN", "program": "dft", "energy_above_hull_meV_per_atom": 70, "magnetic_order": "none"}, "notes_on_the_results": {"notes": ["The plasma frequency is 2.26 eV in the ab plane and 2.48 along c, with a root mean square of 2.34. On their own k-mesh, these sums have 0.92 states per eV and atom at the Fermi level.", "The resistivity times λ is 29.3 × 10⁻¹⁶ Ω m² in the ab plane and 24.3 along c, with a harmonic mean of 27.4."]}, "run_times": {"this_property": ["r²SCAN single point with band energies, 10 runs (8 atoms, 196 k-points): from 12 s (bands at 56 k-points) to 58 s (bands at 1,470 k-points) on 16 vCPUs (AMD EPYC), summing to 5.4 min.", "BoltzTraP2, band interpolation and Boltzmann transport, 5 runs (8 atoms, 7 bands): from 2 s (56 irreducible k-points) to 42 s (2,940 irreducible k-points) on 4 vCPUs (AMD EPYC), summing to 55 s.", "Together these used 91 vCPU-minutes."]}}